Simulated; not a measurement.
{"formula": "Ag2IBr", "space_group": "I-42d", "property": "effective masses", "method": {"name": "r²SCAN+rVV10 without spin–orbit coupling or phonons, as the bare bands' conductivity masses, averaged over each edge's carriers at 300 K", "program": "The DFT code and BoltzTraP2 26.3.1", "known_error": "In our tests against HSE06 with spin–orbit coupling, r²SCAN's mean masses were 8% off for the electrons of 12 semiconductors and 13% off for the holes of nine, which were mostly too light."}, "notes": ["A carrier's mass is the harmonic mean over directions.", "The distance to the next band is the least at one k-point, among the states within 0.1 eV of the edge.", "Spin–orbit coupling on its heavy atoms can change the masses markedly.", "Spin–orbit coupling splits a degenerate valence top, and can make the holes' density-of-states mass lighter.", "The remaining notes are on the crystal's structure and ground state.", "r²SCAN+rVV10 puts Cu's and Ag's filled d levels too high, so such a compound's gap is typically 1 to 2 eV too narrow, and can close.", "With spin–orbit coupling a gap in r²SCAN+rVV10 is usually too narrow, so it needn't be nearer the real one than the gap without."], "values": {"electron_mass_mₑ": 0.22, "electron_density_of_states_mass_mₑ": 0.22, "effective_density_of_conduction_states_at_300_K_per_cm3": 2.5e+18, "conduction_bottom_at": "Γ", "distance_to_the_next_conduction_band_eV": 2.48, "hole_mass_mₑ": 1.1, "hole_masses_by_direction_mₑ": {"in the ab plane": 1.1, "along c": 1.0}, "hole_density_of_states_mass_mₑ": 2.4, "effective_density_of_valence_states_at_300_K_per_cm3": 9.1e+19, "valence_top_at": "Γ", "distance_to_the_next_valence_band_eV": 0.0}, "structure": {"cell": {"a": 6.302, "c": 12.904}, "sites": [["Ag", "8d", 0.2653, 0.25, 0.125], ["I", "4a", 0, 0, 0], ["Br", "4b", 0, 0, 0.5]], "relaxed_in": "r²SCAN+rVV10", "starting_structure": "a calculated one from the Alexandria database"}, "ground_state": {"method": "r²SCAN+rVV10", "program": "dft", "energy_above_hull_meV_per_atom": 49, "magnetic_order": "none"}, "notes_on_the_results": {"notes": ["Two bands meet at the valence top, to within 5 meV."]}, "run_times": {"this_property": ["r²SCAN+rVV10 single point with band energies (8 atoms, 32 k-points, bands at 27 k-points): 16 s on 4 vCPUs (Intel Xeon).", "r²SCAN+rVV10 single point with band energies, 5 runs (8 atoms, 32 k-points): from 9 s (bands at 121 k-points) to 30 s (bands at 88 k-points) on 16 vCPUs, summing to 92 s.", "BoltzTraP2, band interpolation and Boltzmann transport (8 atoms, 4 bands, 433 irreducible k-points): 8 s on 4 vCPUs (Intel Xeon).", "Together these used 26 vCPU-minutes."]}}